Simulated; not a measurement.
{"formula": "CsPmGeBr6", "space_group": "P312", "property": "effective masses", "method": {"name": "r²SCAN+rVV10 without spin–orbit coupling or phonons, as the bare bands' conductivity masses, averaged over each edge's carriers at 300 K", "program": "Our DFT code and BoltzTraP2 26.3.1"}, "notes": ["A carrier's mass is the harmonic mean over directions.", "The distance to the next band is the least at one k-point, among the states within 0.1 eV of the edge.", "Real 4f levels, which are left out, can lie within the gap, and then take the place of a band edge.", "Coordinates of k are in the reciprocal axes of the conventional cell.", "The remaining notes are on the crystal's structure and ground state.", "Pm is calculated as trivalent, with its 4f electrons held in the core, so their moment and levels are left out. Its PAW file is pslibrary's, regenerated with an added f projector that was set by agreement with VASP.", "The gap in r²SCAN+rVV10 is usually too narrow, but the 4f levels that are left out, above all Pr's and Tb's, can really lie inside a wide gap, and make the real one narrower still."], "caution": "Some of these results are doubtful; see the notes after them.", "values": {"electron_mass_mₑ": 1.9, "electron_masses_by_direction_mₑ": {"in the ab plane": 1.7, "along c": 2.9}, "electron_density_of_states_mass_mₑ": 2.5, "effective_density_of_conduction_states_at_300_K_per_cm3": 1e+20, "conduction_bottom_at": "near k = (0.67, −0.33, 0.25)", "distance_to_the_next_conduction_band_eV": 0.24, "hole_mass_mₑ": 8.3, "hole_masses_by_direction_mₑ": {"in the ab plane": 6.3, "along c": 23}, "hole_density_of_states_mass_mₑ": 8.7, "effective_density_of_valence_states_at_300_K_per_cm3": 6.4e+20, "valence_top_at": "near k = (0.67, −0.33, 0.47)", "distance_to_the_next_valence_band_eV": 0.95}, "structure": {"cell": {"a": 7.375, "c": 7.661}, "sites": [["Cs", "1a", 0, 0, 0], ["Pm", "1d", "1/3", "2/3", 0.5], ["Ge", "1f", "2/3", "1/3", 0.5], ["Br", "6l", 0.3845, 0.0073, 0.2839]], "relaxed_in": "r²SCAN+rVV10", "starting_structure": "a calculated one from the Alexandria database"}, "ground_state": {"method": "r²SCAN+rVV10", "program": "our DFT code", "energy_above_hull_meV_per_atom": 70, "magnetic_order_without_4f_moments": "none"}, "notes_on_the_results": {"on_the_method": {"known_error": "We have no test on bands as narrow as its holes', whose masses depend strongly on the functional, and whose real carriers often hop as small polarons."}}, "run_times": {"this_property": ["Our DFT code, r²SCAN+rVV10 single point with band energies, 3 runs (9 atoms, 3×3×3 k-mesh): from 14 s (bands at 11 k-points) to 27 s (bands at 33 k-points) on 4 vCPUs (Intel Xeon), summing to 55 s.", "Our DFT code, r²SCAN+rVV10 single point with band energies, 3 runs (9 atoms, 3×3×3 k-mesh): from 20 s (bands at 169 k-points) to 38 s (bands at 320 k-points) on 16 vCPUs (Intel Xeon), summing to 95 s.", "BoltzTraP2, band interpolation and Boltzmann transport (9 atoms, 4 bands, 181 irreducible k-points): 6 s on 4 vCPUs (AMD EPYC).", "Together these used 29 vCPU-minutes."]}}